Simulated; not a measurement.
{"formula": "CaNi2O4", "space_group": "P-1", "property": "band gap", "method": {"name": "HSE06, without phonons or spin–orbit coupling", "program": "dft", "known_error": "In our tests on 44 magnetic insulators of 3d metals, HSE06 missed the measured gap, mostly an edge of absorption, by 0.7 eV on average, and was usually too wide."}, "notes": ["Whether the gap is direct is judged in the zone of the magnetic cell, which is twice as large as the crystal's primitive cell and folds its bands.", "The remaining notes are on the crystal's structure and ground state.", "r²SCAN+U can choose the wrong magnetic order, or give one to a crystal that really has none.", "With a U, an order of the d orbitals can distort a crystal far more than it really does."], "caution": "The crystal's structure or ground state is in some doubt; see the notes after the results.", "structure": {"cell": {"a": 3.089, "b": 4.858, "c": 5.517, "alpha": 97.78, "beta": 103.22, "gamma": 94.36}, "sites": [["Ca", "1a", 0, 0, 0], ["Ni", "2i", 0.2543, 0.7446, 0.4971], ["O", "2i", 0.1281, 0.3865, 0.3118], ["O", "2i", 0.3793, 0.0999, 0.7013]], "relaxed_in": "r²SCAN+U (U = 2.4 eV on Ni)", "starting_structure": "a calculated one from the Alexandria database"}, "values": {"band_gap_eV": 2.35, "gap_type": "indirect", "least_direct_gap_eV": 2.7, "sizes_of_the_largest_moments_within_atomic_spheres_μB": {"Ni": 0.89, "O": 0.16}}, "ground_state": {"method": "r²SCAN+U", "program": "dft", "energy_above_hull_meV_per_atom": 52, "band_gap_eV": 0.84, "magnetic_order": "antiferromagnetic"}, "notes_on_the_results": {"notes": ["The remaining notes are on the crystal's structure and ground state.", "The crystal's relaxation began in space group C2/m with 7 atoms in the primitive cell, and didn't keep that symmetry.", "Another structure of this formula, one from the Materials Project in space group Pnma, lies 42 meV per atom below the crystal."]}, "run_times": {"this_property": ["HSE06 single point with band energies (14 atoms, 48 k-points, bands at 10 k-points, spin-polarised): 39 s on 16 vCPUs (AMD EPYC)."]}}